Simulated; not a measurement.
{"formula": "AgSn2", "space_group": "I4/mcm", "property": "electric field gradients and quadrupole couplings", "method": {"name": "r²SCAN", "program": "dft", "known_error": "In our tests on 74 crystals, 83 quadrupole couplings of various elements lay typically 10% from the measured ones, and within 25% four times in five, though small ones can be far off."}, "notes": ["The gradients are for atoms at rest. Vzz is the tensor's principal value of largest size.", "Spin–orbit coupling is left out, which can move the gradients at and beside Sn. In our tests it moved some heavy elements' by next to nothing, and Bi's in Bi₂Se₃ by over half.", "The remaining notes are on the crystal's structure and ground state.", "r²SCAN puts grey tin, the reference for Sn, about 0.1 eV per atom too far below white tin, the metal (against the real difference in Mehl et al., arXiv:2010.07168). So a metal's formation energy can be about 0.1 eV too high for each Sn atom, as our fit to measured intermetallics also finds, with a wide scatter. That changes its energy above the hull only where elemental Sn is a competing phase."], "caution": "Some of these results are doubtful; see the notes after them.", "structure": {"cell": {"a": 6.981, "c": 5.836}, "sites": [["Ag", "4a", 0, 0, 0.25], ["Sn", "8h", 0.1565, 0.6565, 0]], "relaxed_in": "r²SCAN", "starting_structure": "a calculated one from the Alexandria database"}, "values": {"sites": {"Ag": {"Vzz_1e21_V_per_m2": -2.02, "asymmetry": 0.0, "Vzz_axis": "along c (towards a neighbouring Ag)"}, "Sn": {"Vzz_1e21_V_per_m2": 3.58, "asymmetry": 0.21}}}, "ground_state": {"method": "r²SCAN", "program": "dft", "energy_above_hull_meV_per_atom": 144, "magnetic_order": "none"}, "notes_on_the_results": {"notes": ["At Ag, a coarser mesh of k-points changes the gradient by 10%.", "By Löwdin's projections, Ag's d orbitals hold 9.78 electrons, and dxy + dx²−y² − (dxz + dyz)/2 − dz² is −0.02, with z along the axis of Vzz. These counts move charge from anions to cations, so they compare only between sites with like neighbours, and to about 0.03 electron. A positive imbalance makes Vzz more positive, but uneven p orbitals, which aren't counted, often outweigh it.", "At Sn, a coarser mesh of k-points may change the gradient by up to a quarter, or by 0.04 × 10²¹ V/m² where it is small.", "The remaining notes are on the crystal's structure and ground state.", "The crystal's relaxation began in space group C2/m with 6 atoms in the primitive cell, and ended within 0.03 Å of the higher symmetry of space group I4/mcm.", "Another structure of this formula, one built by analogy with a form of AuSn₂, in space group Pbca, lies 6 meV per atom below the crystal."]}, "run_times": {"this_property": ["r²SCAN single point with electric field gradients, 2 runs (6 atoms): 13 s (1,215 k-points) and 23 s (14×14×14 k-mesh) on 16 vCPUs (AMD EPYC).", "r²SCAN single point (6 atoms, 9×9×9 k-mesh): 38 s on 4 vCPUs (AMD EPYC).", "Together these used 12 vCPU-minutes."]}}